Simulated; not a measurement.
{"formula": "Mo9Se11", "space_group": "Cmcm", "property": "core-level shift in X-ray photoemission", "of": {"line": "Se 3d", "reference": "2H-NbSe₂, in space group 194"}, "method": {"name": "r²SCAN without spin–orbit coupling, with a core electron lifted to the Fermi level on one atom in a supercell of 40 atoms, and the valence electrons relaxed (ΔSCF). Our own script subtracts the reference crystal's result", "program": "VASP 6.6.1", "known_error": "Our only tests on magnets were ten lines of Fe, Co, Ni, NiO, Co₃Sn₂S₂, CuBi₂O₄ and VN (to which r²SCAN gives moments), of which divalent Cu's lay 1.5 eV below the measured one, and the others from 0.7 below to 0.4 above, while in ionic oxides without moments most lines were about 1 eV too high."}, "notes": ["The spins were started in the crystal's antiferromagnetic order. The reference, 2H-NbSe₂, is calculated with no moments allowed, so any shift includes what the moments themselves do.", "The sites of Se are numbered as the structure lists them, and a value without a site is the mean over its atoms.", "A positive shift is a higher binding energy than the reference's. The initial-state part is from the level's depth in the ground state, and the screening part is positive where the hole is screened less well than in the reference. Satellites, vibrations and surfaces are left out.", "The level's depth is from the crystal's own cell, and the screening part from two runs of the supercell with the same settings, with the hole and without. There the hole's atom is a species of its own, and the others may have softer PAW files.", "The reference was calculated at its measured structure.", "The remaining notes are on the crystal's structure and ground state.", "A real form can lie above another if it is made at high pressure or temperature. DFT can also misrank two forms, as r²SCAN puts rutile above anatase, and hcp Co above bcc."], "caution": "The crystal's structure or ground state is in some doubt; see the notes after the results.", "structure": {"cell": {"a": 12.064, "b": 13.185, "c": 11.221}, "sites": [["Mo", "4c", 0, 0.1462, 0.25], ["Mo", "8f", 0, 0.3202, 0.13], ["Mo", "8g", 0.1881, 0.3788, 0.25], ["Mo", "16h", 0.1898, 0.2071, 0.1302], ["Se", "4c", 0, 0.4879, 0.25], ["Se", "8f", 0, 0.1495, 0.019], ["Se", "8g", 0.1442, 0.763, 0.25], ["Se", "8g", 0.1779, 0.0395, 0.25], ["Se", "16h", 0.1735, 0.3803, 0.0195]], "relaxed_in": "r²SCAN", "starting_structure": "a calculated one from the Materials Project"}, "values": {"binding_energy_from_the_fermi_level_eV": 53.31, "binding_energy_shift_eV": 0.21, "initial_state_part_eV": 0.2, "screening_part_eV": 0.01, "binding_energy_from_the_fermi_level_by_site_eV": {"Se1": 53.27, "Se2": 53.22, "Se3": 53.03, "Se4": 53.36, "Se5": 53.46}, "binding_energy_shift_by_site_eV": {"Se1": 0.17, "Se2": 0.12, "Se3": -0.07, "Se4": 0.26, "Se5": 0.36}, "initial_state_part_by_site_eV": {"Se1": 0.07, "Se2": 0.04, "Se3": -0.02, "Se4": 0.3, "Se5": 0.36}, "screening_part_by_site_eV": {"Se1": 0.1, "Se2": 0.08, "Se3": -0.04, "Se4": -0.04, "Se5": 0.0}, "counted_from": "the Fermi level", "reference_counted_from": "the Fermi level"}, "ground_state": {"method": "r²SCAN", "program": "our DFT code", "energy_above_hull_meV_per_atom": 60, "magnetic_order": "antiferromagnetic", "kind_of_order_is_decided_in_this_method": false}, "notes_on_the_results": {"notes": ["The remaining notes are on the crystal's structure and ground state.", "Another structure of this formula, a measured one (COD 4327371) in space group P6_3/m, lies 8 meV per atom below the crystal.", "The magnetic order is undecided, since the lowest states are too close to rank with confidence. DFT often gives a metal weak moments that the real one lacks, so this one's may not be real."]}, "run_times": {"this_property": ["VASP, r²SCAN ground state with its core levels, 2 runs: 56 s (6 atoms, 784 k-points) and 42 min (40 atoms, 108 k-points, spin-polarised) on 16 vCPUs.", "VASP, r²SCAN ΔSCF core-level binding energy from a ground state and a core-hole run, 6 runs: from 11 min (54 atoms, 3×3×3 k-mesh) to 26 min (40 atoms, 32 k-points, spin-polarised) on 16 vCPUs, summing to 1.8 h.", "Together these used 40 vCPU-hours.", "Its runs, timed or not, include those on its reference."]}}